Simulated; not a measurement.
{"material": "Ni₃Ga on ZnSe(001)", "family": "metallic compounds on III–V and II–VI semiconductors", "design": {"semiconductor": "ZnSe", "face": "(001)", "contact": "Ni3Ga"}, "name": "Ni₃Ga on ZnSe(001)", "semiconductor": "ZnSe", "semiconductor_face": "(001)", "contact": "Ni3Ga", "contact_structure": "Cu₃Au type", "contact_space_group": "Pm-3m", "spin": "collinear, started from parallel moments", "terminating_element": null, "segregated_element": null, "method": "Periodic cells of alternating semiconductor and contact, each with two interfaces and its own orientation of the contact, which takes the strain. The learned potential PET-MAD chose each cell's endings and arrangement. Our DFT code then relaxed all but the semiconductor's middle in r²SCAN (PAW, 480 eV). A barrier joins r²SCAN's Fermi level to the bulk's HSE06 band edges through the electrostatic potential in that middle, with spin–orbit coupling in the valence edge. It and the interface energy are means of the cell's two interfaces. The interface energy is against the bulk semiconductor and the strained contact, whose strain energy is r²SCAN's, at the chemical potentials given, which are in the middle of any range that is left free, and against the pure element for any added atoms. What any stress in that crystal adds to their difference is taken out. The comparison with measurements doesn't test that strain energy. The interface energy with no reservoir has each cell at the potentials that favour it least, of those that the two crystals allow. A relaxation has settled once its forces are under 0.12 eV/Å and the next step promises under 0.03 eV, or once they are under 0.35 eV/Å and two steps have gained under 0.03 eV.", "check_against_measurements": {"summary": "This method failed its comparison with measurements on such contacts. Against 47 published barriers of cleanly laid contacts on III–V crystals, nearly all pure metals and two on an antimony-covered face, it was 0.30 eV off (root mean square), and 0.19 eV too low on average. The difference between two contacts on one crystal was 0.22 eV off, which is worse than the 0.17 eV of predicting none, though the difference between two semiconductors under one metal did beat that. These compounds, the ordered alloys and interface energies are unchecked. So these values are this method's, and aren't known to be a real contact's.", "properties": {}}, "notes": ["with one cell, the barrier is that of the arrangement found, and another search could give a different one", "every interface is clean and at 0 K; the search lets the outer 3 to 4 Å of each crystal mix, which for a reactive metal can take up most or all of the contact, as that may be only 11 Å thick", "the search is short and can miss the lowest arrangement, and the barriers have no image lowering or band bending", "the k-mesh is shifted to leave out the zone's centre, so states at a band's very edge aren't sampled; a negative barrier means that the Fermi level lies in the band, and its size is rough", "VASP supplied the band edges' small steps from the k-mesh to the true extrema, and the spin–orbit shift", "the comparison with measurements above has no II–VI crystal; in a separate one, electron barriers on ZnS, ZnTe and CdTe were nearly 0.4 eV too low"], "caution": "Some of these results are doubtful; see the notes after them.", "electron_barrier_eV": 1.24, "hole_barrier_eV": 1.05, "hse06_band_gap_eV": 2.29, "interface_energy_J_per_m2": 1.12, "interface_energy_with_no_reservoir_J_per_m2": null, "values_are": "means over the cells", "cells_without_a_result": 0, "barrier_standard_error_eV": 0.15, "barrier_standard_error_is": "from the difference between a cell's two interfaces", "chemical_potentials_against_the_elements_eV": {"Zn": -0.85, "Se": -0.85, "Ni": -0.19, "Ga": -0.56}, "cells": [{"contact_face": "(100)", "contact_strains_percent": [1.3, 1.3], "area_angstrom2": 64.2, "formula": "Ga20Ni59Se36Zn31", "electron_barrier_eV": 1.24, "hole_barrier_eV": 1.05, "interface_energy_J_per_m2": 1.12, "rough_electron_barriers_at_the_semiconductors_upper_and_lower_faces_from_the_field_in_its_middle_eV": [1.39, 1.09], "k_mesh": [4, 4, 1], "largest_force_eV_per_angstrom": 0.055, "relaxation_settled": true, "thickest_mixed_layer_angstrom": 0.0, "contact_atoms": 79, "contact_atoms_over_3.6_angstrom_from_the_semiconductors": 55, "structure_from_the_learned_potential": {"lattice_angstrom": [[8.015, 0.0, 0.0], [0.0, 8.015, 0.0], [1.321, 2.397, 38.569]], "species": ["Ni", "Ni", "Ni", "Ni", "Ni", "Ni", "Ni", "Ni", "Ni", "Ni", "Ga", "Ga", "Ga", "Ga", "Ga", "Ni", "Ni", "Ni", "Ni", "Se", "Se", "Se", "Se", "Zn", "Zn", "Zn", "Zn", "Se", "Se", "Se", "Se", "Zn", "Zn", "Zn", "Zn", "Se", "Se", "Se", "Se", "Zn", "Zn", "Zn", "Zn", "Se", "Se", "Se", "Se", "Zn", "Zn", "Zn", "Zn", "Se", "Se", "Se", "Se", "Zn", "Zn", "Zn", "Zn", "Se", "Se", "Se", "Se", "Zn", "Zn", "Zn", "Zn", "Se", "Se", "Se", "Se", "Zn", "Zn", "Zn", "Zn", "Se", "Se", "Se", "Se", "Zn", "Zn", "Zn", "Se", "Se", "Se", "Se", "Ni", "Ni", "Ni", "Ni", "Ni", "Ni", "Ni", "Ni", "Ni", "Ni", "Ga", "Ga", "Ga", "Ga", "Ga", "Ni", "Ni", "Ni", "Ni", "Ni", "Ni", "Ni", "Ni", "Ni", "Ni", "Ni", "Ni", "Ni", "Ni", "Ni", "Ga", "Ni", "Ga", "Ni", "Ga", "Ni", "Ga", "Ni", "Ga", "Ni", "Ni", "Ni", "Ni", "Ni", "Ni", "Ni", "Ni", "Ni", "Ni", "Ni", "Ga", "Ni", "Ga", "Ni", "Ga", "Ni", "Ga", "Ni", "Ga", "Ni"], "cartesian_positions_angstrom": [[3.626, 0.789, -15.178], [0.388, 7.235, -15.177], [6.014, 8.02, -15.162], [7.57, 4.803, -15.123], [4.459, 3.222, -15.125], [2.794, 6.386, -15.13], [1.217, 1.638, -15.13], [6.82, 2.445, -15.108], [5.208, 5.58, -15.11], [2.006, 4.013, -15.094], [2.007, 8.02, -13.536], [6.782, 6.488, -13.484], [5.246, 1.537, -13.484], [0.433, 3.261, -13.419], [3.583, 4.766, -13.423], [1.115, 5.655, -13.418], [2.898, 2.369, -13.419], [4.403, 7.216, -13.401], [7.626, 0.807, -13.4], [4.05, 6.134, -11.341], [7.972, 1.888, -11.338], [0.034, 5.688, -11.322], [3.978, 2.334, -11.321], [1.994, 1.962, -9.948], [2.016, 6.05, -9.945], [6.022, 5.956, -9.923], [6.0, 2.057, -9.918], [6.013, 8.014, -8.551], [2.005, 4.006, -8.532], [2.005, 8.014, -8.498], [6.012, 4.008, -8.451], [4.026, -0.009, -7.095], [8.0, 0.01, -7.095], [3.982, 3.998, -7.075], [0.029, 4.017, -7.076], [4.005, 6.008, -5.674], [4.007, 1.991, -5.675], [0.0, 6.024, -5.674], [0.002, 2.007, -5.675], [6.011, 2.004, -4.25], [6.011, 6.011, -4.25], [2.004, 2.004, -4.25], [2.004, 6.011, -4.25], [6.011, 4.007, -2.834], [6.011, 8.014, -2.834], [2.004, 4.007, -2.834], [2.004, 8.014, -2.834], [0.0, 8.014, -1.417], [0.0, 4.007, -1.417], [4.007, 8.014, -1.417], [4.007, 4.007, -1.417], [0.0, 2.004, 0.0], [0.0, 6.011, 0.0], [4.007, 2.004, 0.0], [4.007, 6.011, 0.0], [2.004, 6.011, 1.417], [2.004, 2.004, 1.417], [6.011, 6.011, 1.417], [6.011, 2.004, 1.417], [2.004, 8.014, 2.834], [2.004, 4.007, 2.834], [6.011, 8.014, 2.834], [6.011, 4.007, 2.834], [4.007, 4.007, 4.25], [4.007, 8.014, 4.25], [0.0, 4.007, 4.25], [0.0, 0.0, 4.25], [4.002, 6.012, 5.649], [3.982, 1.998, 5.676], [0.028, 6.029, 5.663], [0.014, 1.983, 5.677], [6.019, 5.962, 7.064], [6.008, 1.984, 7.094], [2.032, 5.986, 7.094], [1.999, 2.069, 7.132], [5.664, 7.964, 8.433], [6.295, 3.978, 8.488], [1.893, 4.052, 8.524], [1.987, 0.008, 8.723], [4.11, 4.175, 9.166], [7.759, 7.669, 9.327], [2.543, 8.05, 11.208], [7.448, 6.458, 11.526], [0.922, 3.077, 11.562], [5.651, 1.602, 11.556], [4.086, 4.879, 11.582], [0.146, 4.794, 12.992], [5.749, 5.635, 12.988], [6.536, 8.021, 13.0], [3.29, 6.489, 13.0], [4.072, 0.785, 13.007], [2.51, 3.992, 13.007], [0.986, 7.245, 13.02], [7.315, 2.386, 13.031], [4.918, 3.217, 13.029], [1.75, 1.538, 13.029], [4.924, 7.215, 14.732], [6.534, 4.019, 14.729], [1.729, 5.616, 14.738], [0.125, 0.793, 14.75], [3.322, 2.399, 14.747], [7.333, 6.407, 14.744], [0.918, 3.212, 14.746], [4.132, 4.822, 14.746], [5.723, 1.595, 14.752], [2.531, 8.007, 14.765], [6.529, 8.013, 16.475], [5.734, 5.612, 16.475], [3.33, 6.41, 16.491], [2.529, 4.01, 16.47], [0.123, 4.806, 16.473], [7.328, 2.405, 16.47], [4.931, 3.209, 16.467], [4.127, 0.799, 16.489], [1.721, 1.606, 16.48], [0.918, 7.207, 16.484], [4.932, 7.211, 18.219], [7.333, 6.407, 18.218], [1.726, 5.607, 18.216], [4.135, 4.802, 18.217], [6.534, 4.005, 18.216], [0.923, 3.206, 18.216], [3.328, 2.407, 18.22], [5.73, 1.606, 18.218], [0.117, 0.803, 18.217], [2.52, 8.017, 18.219], [6.53, 8.009, 19.951], [5.731, 5.607, 19.955], [3.327, 6.41, 19.95], [2.529, 4.011, 19.956], [0.124, 4.812, 19.953], [7.334, 2.403, 19.96], [4.933, 3.202, 19.963], [4.124, 0.794, 19.955], [1.721, 1.605, 19.96], [0.922, 7.211, 19.953], [4.926, 7.201, 21.688], [7.335, 6.41, 21.706], [1.728, 5.619, 21.689], [4.132, 4.816, 21.701], [6.543, 4.012, 21.677], [0.928, 3.225, 21.694], [3.327, 2.402, 21.674], [5.727, 1.579, 21.694], [0.113, 0.793, 21.676], [2.521, 8.003, 21.7]]}, "structure_relaxed_in_r2scan": {"lattice_angstrom": [[8.015, 0.0, 0.0], [0.0, 8.015, 0.0], [1.32, 2.401, 38.584]], "species": ["Ni", "Ni", "Ni", "Ni", "Ni", "Ni", "Ni", "Ni", "Ni", "Ni", "Ga", "Ga", "Ga", "Ga", "Ga", "Ni", "Ni", "Ni", "Ni", "Se", "Se", "Se", "Se", "Zn", "Zn", "Zn", "Zn", "Se", "Se", "Se", "Se", "Zn", "Zn", "Zn", "Zn", "Se", "Se", "Se", "Se", "Zn", "Zn", "Zn", "Zn", "Se", "Se", "Se", "Se", "Zn", "Zn", "Zn", "Zn", "Se", "Se", "Se", "Se", "Zn", "Zn", "Zn", "Zn", "Se", "Se", "Se", "Se", "Zn", "Zn", "Zn", "Zn", "Se", "Se", "Se", "Se", "Zn", "Zn", "Zn", "Zn", "Se", "Se", "Se", "Se", "Zn", "Zn", "Zn", "Se", "Se", "Se", "Se", "Ni", "Ni", "Ni", "Ni", "Ni", "Ni", "Ni", "Ni", "Ni", "Ni", "Ga", "Ga", "Ga", "Ga", "Ga", "Ni", "Ni", "Ni", "Ni", "Ni", "Ni", "Ni", "Ni", "Ni", "Ni", "Ni", "Ni", "Ni", "Ni", "Ni", "Ga", "Ni", "Ga", "Ni", "Ga", "Ni", "Ga", "Ni", "Ga", "Ni", "Ni", "Ni", "Ni", "Ni", "Ni", "Ni", "Ni", "Ni", "Ni", "Ni", "Ga", "Ni", "Ga", "Ni", "Ga", "Ni", "Ga", "Ni", "Ga", "Ni"], "cartesian_positions_angstrom": [[3.619, 0.777, -15.184], [0.391, 7.246, -15.183], [6.012, 8.019, -15.18], [7.573, 4.8, -15.142], [4.452, 3.224, -15.141], [2.782, 6.398, -15.143], [1.228, 1.625, -15.14], [6.816, 2.434, -15.125], [5.209, 5.591, -15.126], [2.004, 4.012, -15.119], [2.007, 8.019, -13.512], [6.78, 6.465, -13.495], [5.243, 1.558, -13.495], [0.407, 3.258, -13.44], [3.604, 4.764, -13.442], [1.115, 5.646, -13.424], [2.896, 2.378, -13.424], [4.408, 7.215, -13.396], [7.615, 0.808, -13.397], [4.033, 6.144, -11.335], [7.99, 1.877, -11.334], [0.019, 5.656, -11.305], [3.988, 2.368, -11.303], [2.001, 1.966, -9.93], [2.007, 6.048, -9.93], [6.014, 5.962, -9.92], [6.007, 2.052, -9.919], [6.011, 8.015, -8.549], [2.004, 4.008, -8.525], [2.004, 8.015, -8.492], [6.011, 4.008, -8.457], [4.027, -0.007, -7.092], [7.996, 0.008, -7.092], [3.984, 4.0, -7.074], [0.025, 4.016, -7.075], [4.007, 6.01, -5.67], [4.008, 1.993, -5.671], [-0.0, 6.022, -5.671], [0.001, 2.005, -5.671], [6.011, 2.004, -4.25], [6.011, 6.011, -4.25], [2.004, 2.004, -4.25], [2.004, 6.011, -4.25], [6.011, 4.007, -2.834], [6.011, 8.014, -2.834], [2.004, 4.007, -2.834], [2.004, 8.014, -2.834], [0.0, 8.014, -1.417], [0.0, 4.007, -1.417], [4.007, 8.014, -1.417], [4.007, 4.007, -1.417], [0.0, 2.004, 0.0], [0.0, 6.011, 0.0], [4.007, 2.004, 0.0], [4.007, 6.011, 0.0], [2.004, 6.011, 1.417], [2.004, 2.004, 1.417], [6.011, 6.011, 1.417], [6.011, 2.004, 1.417], [2.004, 8.014, 2.834], [2.004, 4.007, 2.834], [6.011, 8.014, 2.834], [6.011, 4.007, 2.834], [4.007, 4.007, 4.25], [4.007, 8.014, 4.25], [0.0, 4.007, 4.25], [0.0, 0.0, 4.25], [4.005, 6.011, 5.644], [3.987, 1.998, 5.674], [0.03, 6.028, 5.66], [0.013, 1.982, 5.672], [6.022, 5.96, 7.056], [6.012, 1.986, 7.091], [2.034, 5.97, 7.084], [1.999, 2.068, 7.12], [5.676, 7.965, 8.436], [6.298, 3.983, 8.494], [1.871, 4.04, 8.53], [2.034, -0.002, 8.724], [4.1, 4.169, 9.12], [7.792, 7.677, 9.275], [2.524, 8.034, 11.202], [7.454, 6.46, 11.541], [0.92, 3.085, 11.584], [5.639, 1.605, 11.568], [4.085, 4.902, 11.58], [0.144, 4.79, 12.98], [5.754, 5.644, 12.969], [6.533, 8.026, 12.992], [3.294, 6.494, 12.987], [4.064, 0.791, 12.991], [2.512, 3.997, 13.0], [0.983, 7.24, 13.018], [7.304, 2.388, 13.026], [4.907, 3.23, 13.012], [1.741, 1.54, 13.022], [4.926, 7.22, 14.722], [6.529, 4.023, 14.719], [1.727, 5.616, 14.728], [0.12, 0.795, 14.74], [3.319, 2.404, 14.736], [7.329, 6.404, 14.758], [0.912, 3.213, 14.756], [4.134, 4.83, 14.757], [5.713, 1.606, 14.76], [2.533, 8.009, 14.773], [6.527, 8.016, 16.474], [5.729, 5.613, 16.485], [3.33, 6.414, 16.498], [2.525, 4.013, 16.473], [0.119, 4.811, 16.482], [7.328, 2.409, 16.476], [4.927, 3.212, 16.478], [4.127, 0.804, 16.498], [1.72, 1.606, 16.488], [0.92, 7.211, 16.49], [4.93, 7.213, 18.214], [7.33, 6.413, 18.215], [1.723, 5.612, 18.212], [4.129, 4.805, 18.224], [6.533, 4.008, 18.211], [0.921, 3.209, 18.222], [3.324, 2.409, 18.214], [5.731, 1.609, 18.225], [0.114, 0.805, 18.211], [2.52, 8.017, 18.227], [6.529, 8.01, 19.955], [5.731, 5.61, 19.959], [3.326, 6.412, 19.961], [2.527, 4.015, 19.958], [0.122, 4.817, 19.957], [7.334, 2.407, 19.967], [4.93, 3.206, 19.964], [4.124, 0.798, 19.958], [1.72, 1.606, 19.962], [0.919, 7.214, 19.958], [4.921, 7.211, 21.698], [7.333, 6.413, 21.698], [1.73, 5.615, 21.698], [4.133, 4.815, 21.707], [6.535, 4.011, 21.686], [0.928, 3.227, 21.697], [3.325, 2.405, 21.679], [5.724, 1.583, 21.696], [0.116, 0.8, 21.684], [2.517, 8.01, 21.704]]}}], "notes_on_the_results": {"why_null": "Values of interface_energy_with_no_reservoir_J_per_m2 that aren't known to be sound are left out.", "notes": ["in cell 1 the two interfaces together are rich in the semiconductor's anions, as the search could choose among a face's endings and add atoms; a real contact with fewer to draw on could have another barrier", "the search could add or remove atoms at the chemical potentials given, as if from a reservoir, and the interface energy includes what that gained", "the calculated gap is 0.2 to 0.4 eV narrower than the measured one", "the learned potential has no spin; in r²SCAN the moments were started parallel, and some may have turned over; no other start was tried, though another order may lie lower, and the real crystal may be antiferromagnetic or nonmagnetic"]}, "run_times": ["structure search with the learned potential PET-MAD (146 atoms): 511 s on 16 vCPUs (Intel Xeon).", "r²SCAN relaxation in our DFT code (146 atoms): 383 s on 16 vCPUs (AMD EPYC).", "r²SCAN single point in our DFT code (146 atoms): 3,909 s on 60 vCPUs (AMD EPYC).", "r²SCAN relaxation of the bulk contact, strained and unstrained, in our DFT code (4 atoms): 34 s on 4 vCPUs (AMD EPYC)."]}